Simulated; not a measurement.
{"formula": "CeIr2Si", "space_group": "I4_1/amd", "property": "surface energy and work function", "of": {"face": "(1 0 3)", "termination": "Ce, with Ir at 0.10 Å, Ce at 0.20 Å and Si at 0.52 Å beneath it as cut"}, "method": {"name": "r²SCAN on a slab", "program": "dft", "known_error": "In our r²SCAN tests on four faces of Fe and Ni, work functions were 0.25 to 1.0 eV too low, and Fe's mean surface energy matched measurement; other magnets' are untested."}, "notes": ["The slab was started in the crystal's magnetic order, and no other was tried at the face.", "Its f electrons can settle in other orbitals than the crystal's, which isn't checked directly. In our tests that moved a metal's surface energy by about 0.1 J/m², and made an oxide's far too high.", "The surface stress is rough: in our test on one face of a metal, it went from 0.8 to 1.9 N/m with the mesh and the thickness.", "The moments are sizes, for each element's outermost atoms, however deep those lie. Each is within a sphere whose radius is about 0.4 of its atom's shortest bond, so a change in that bond at the face changes the value by that alone.", "The cut breaks 23.5 Ce–Ir (3.04 to 3.34 Å), 10.5 Ce–Si (3.19 Å), 6.5 Ir–Ir (2.59 to 2.87 Å) and 5.2 Ir–Si (2.40 Å) bonds per nm², for the two new faces together.", "The slab is bare and stoichiometric. A learned potential (PET-OMat) chose its cut and starting positions, from which r²SCAN relaxed it. A reconstruction may have been missed, and no other thickness was tried.", "The values leave out spin–orbit coupling.", "The remaining notes are on the crystal's structure and ground state.", "r²SCAN leaves the 4f electron of trivalent Ce at the Fermi level, which can make an insulator a metal. A partly filled 4f shell has several states in r²SCAN, and a calculation can end in one that is up to 0.1 eV per atom above the lowest.", "r²SCAN can give a metal moments that are too large, or that the real one lacks, and can choose the wrong order."], "caution": "Some of these results are doubtful; see the notes after them.", "values": {"surface_energy_J_per_m2": 1.88, "work_function_eV": 3.19, "tensile_surface_stress_averaged_over_directions_N_per_m": 0.3, "outer_atoms_move_out_from_slab_middle_A": {"Ce": -0.25}, "moment_within_spheres_of_topmost_atoms_μB": {"Ce": 0.98}, "their_moment_within_spheres_in_the_crystal_μB": {"Ce": 0.72}}, "structure": {"origin_choice": 2, "cell": {"a": 4.064, "c": 35.598}, "sites": [["Ce", "8e", 0, 0.25, 0.0504], ["Ir", "4a", 0, 0.75, 0.125], ["Ir", "4b", 0, 0.25, 0.375], ["Ir", "8e", 0, 0.25, 0.2274], ["Si", "8e", 0, 0.25, 0.1609]], "relaxed_in": "r²SCAN", "starting_structure": "a measured one from the Crystallography Open Database", "slab": {"atoms": 48, "thickness_A": 11.5, "surface_cell": {"a": 4.06, "b": 18.92, "gamma": 96.2}}}, "ground_state": {"method": "r²SCAN", "program": "dft", "energy_above_hull_meV_per_atom": 0, "magnetic_order": "antiferromagnetic", "kind_of_order_is_decided_in_this_method": false}, "notes_on_the_results": {"notes": ["The final run, on a finer mesh than the relaxation's, leaves forces of up to 0.11 eV/Å, so the moves are rough.", "The remaining notes are on the crystal's structure and ground state.", "The magnetic order is undecided, since the lowest states are too close to rank with confidence."]}, "run_times": {"this_property": ["The learned potential PET-OMat, first guess at the structure, which DFT may not use (16 atoms): 13 s on 4 vCPUs (Intel Xeon).", "The learned potential PET-OMat, screening and relaxations of candidate slabs, 3 runs (at most 96 atoms): from 69 s (1 face) to 3.1 min (12 faces) on 16 vCPUs (AMD EPYC), summing to 6.2 min.", "r²SCAN relaxation in a fixed cell, 3 runs (spin-polarised, cell with vacuum): from 33 s (16 atoms, 81 k-points, 5 steps) to 36 min (48 atoms, 18 k-points, 10 steps) on 16 vCPUs, summing to 51 min.", "r²SCAN single point, 6 runs (spin-polarised): from 2.0 min (16 atoms, 196 k-points, cell with vacuum) to 18 min (48 atoms, 42 k-points, cell with vacuum) on 16 vCPUs (Intel Xeon), summing to 51 min.", "Together these used 29 vCPU-hours.", "These runs were for 3 cuts of its faces together."]}}